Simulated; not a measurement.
{"formula": "CdInSbS", "space_group": "R3m", "property": "relaxed structure and formation energy", "method": {"name": "r²SCAN+rVV10", "program": "dft", "known_error": "On compounds with a large volume per atom in our tests, it missed measured formation enthalpies by 0.06 eV per atom and volumes by 1.7% on average. Its competing phases and elements may have used any of our builds. Put on one zero, their energies agreed within 0.13 meV per atom in nine of ten, but about one magnetic run in fifty ended in another state."}, "notes": ["A learned potential took the relaxation's first steps, and DFT finished it. No distortion of lower symmetry was looked for, except any that an order of spins or orbitals brings, so the crystal may be unstable against one.", "The values with spin–orbit coupling rest on a further run, with no atom moved. All the others leave it out.", "The hull is built from a list of measured and predicted phases of these elements, in the same method. Most of those were relaxed by a learned potential and then loosely by DFT, which in a few left the potential's cell as it was.", "The formation energy is relative to hcp Cd, fcc In, rhombohedral Sb and orthorhombic S₈.", "Our list of phases has no other structure of this formula, so none was compared."], "caution": "Some of these results are doubtful; see the notes after them.", "values": {"formation_energy_eV_per_atom": -0.423, "energy_above_hull_meV_per_atom": 70, "cohesive_energy_eV_per_atom": 2.89, "band_gap_eV": 0.0, "states_at_fermi_level_per_eV_per_atom": 0.007, "unenhanced_sommerfeld_coefficient_mJ_per_K2_per_mol_of_atoms": 0.018, "density_g_per_cm3": 5.28, "volume_Å3_per_atom": 29.98, "magnetic_order": "none", "formation_energy_with_spin_orbit_eV_per_atom": -0.423, "band_gap_with_spin_orbit_eV": 0.0, "states_at_fermi_level_with_spin_orbit_per_eV_per_atom": 0.0, "dimensions_of_bonding": 3, "is_polar": true, "nearest_neighbours_Å": {"In–S": 2.53, "Cd–S": 2.66, "In–Sb": 2.75}, "neighbours": {"Cd": "3 S at 2.66 Å and 1 Sb at 2.78 Å [CdS₃Sb tetrahedron]", "In": "1 S at 2.53 Å and 3 Sb at 2.75 Å [InSSb₃ tetrahedron]", "Sb": "3 In at 2.75 Å and 1 Cd at 2.78 Å", "S": "1 In at 2.53 Å and 3 Cd at 2.66 Å [SInCd₃ tetrahedron]"}, "lowest_mixture_of_other_formulas": [{"formula": "CdS", "space_group": "P6_3mc", "share_of_atoms": 0.5, "formation_energy_eV_per_atom": -0.786, "structure_is_from": "the Materials Project"}, {"formula": "InSb", "space_group": "F-43m", "share_of_atoms": 0.5, "formation_energy_eV_per_atom": -0.201, "structure_is_from": "the Materials Project"}], "energy_above_that_mixture_meV_per_atom": 70}, "structure": {"cell": {"a": 4.421, "c": 21.256}, "sites": [["Cd", "3a", 0, 0, 0], ["In", "3a", 0, 0, 0.4879], ["Sb", "3a", 0, 0, 0.869], ["S", "3a", 0, 0, 0.3689]], "relaxed_in": "r²SCAN+rVV10", "before_relaxation": {"source": "a guess, made by putting other elements into a structure that a learned potential had relaxed, and scaling its cell", "space_group": "R3m", "cell": {"a": 4.498, "c": 21.653}, "sites": [["Cd", "3a", 0, 0, 0], ["In", "3a", 0, 0, 0.4881], ["Sb", "3a", 0, 0, 0.8654], ["S", "3a", 0, 0, 0.3777]]}}, "notes_on_the_results": {"notes": ["The states at the Fermi level are averaged over about 0.1 eV. The mesh of k-points doesn't resolve so few, so they and the Sommerfeld coefficient are only rough.", "Through its 3 S, Cd shares corners with 6 Cd (Cd–S–Cd 112°). That count leaves out In and Sb.", "No moments survive from a start with parallel spins.", "Any gap is under 0.05 eV, as the valence and conduction bands touch or nearly do.", "With spin–orbit coupling it has no gap, as the valence and conduction bands touch. Without it there is none, as they touch.", "Its bands, in r²SCAN+rVV10, touch or overlap only slightly, and that functional can close a real gap."]}, "run_times": {"relaxation_and_ground_state": ["The learned potential PET-MAD, first guess at the structure, which DFT may not use (4 atoms): 17 s on 4 vCPUs (Intel Xeon).", "r²SCAN+rVV10 single point, 3 runs (4 atoms): from 7 s (256 k-points, light settings) to 10 s (256 k-points, spin-polarised, light settings) on 4 vCPUs (AMD EPYC), summing to 26 s.", "r²SCAN+rVV10 relaxation (4 atoms, 338 k-points, 5 steps): 18 s on 4 vCPUs (AMD EPYC).", "r²SCAN+rVV10 relaxation (4 atoms, 2,048 k-points, 5 steps): 19 s on 16 vCPUs (AMD EPYC).", "r²SCAN+rVV10 single point with band energies, 2 runs (4 atoms, 392 k-points): 6 s (bands at 3 k-points) and 18 s (bands at 213 k-points) on 4 vCPUs (AMD EPYC).", "r²SCAN+rVV10 single point with band energies (4 atoms, 392 k-points, bands at 663 k-points): 15 s on 16 vCPUs (AMD EPYC).", "r²SCAN+rVV10 single point with density of states (4 atoms, 1,323 k-points): 6 s on 16 vCPUs (AMD EPYC).", "r²SCAN+rVV10+SOC single point with density of states (4 atoms, 1,323 k-points): 31 s on 16 vCPUs (AMD EPYC).", "r²SCAN+rVV10+SOC single point with band energies, 2 runs (4 atoms, 1,323 k-points): 12 s (bands at 9 k-points) and 17 s (with a search for the band edges over many further k-points) on 16 vCPUs (AMD EPYC).", "Together these used 32 vCPU-minutes."]}}